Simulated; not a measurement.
{"formula": "SrInGe", "space_group": "P6_3/mmc", "property": "optical response and colour of a metal", "method": {"name": "r²SCAN", "program": "dft", "known_error": "In our tests on 21 metals, its reflectance near 633 nm missed the measured one by 4 percentage points in the median, but by 19 to 28 in copper, TiN and AuAl₂, and in an earlier test by 38 in VN."}, "notes": ["The spectrum is that of independent particles, without local fields or spin–orbit coupling. The free electrons' damping isn't calculated, but taken as 0.1 eV. The transitions between bands are smeared by 0.1 eV, and their lifetimes, which would smooth peaks and dips, are left out.", "A reflectance is a flat surface's at normal incidence, and the colour is that of its mirror reflection in daylight. They and ε are means over polarisations. The film is free-standing and has that mean ε, and the sunlight is AM1.5G. The sphere is far smaller than the wavelength, and a value for a range is a mean over photon energy. The dip is the lowest clear local minimum from 390 to 750 nm, and its place is only rough.", "The lowest plasmon is taken as the first energy at which ε₁ rises through zero with an ε₂ under 2, or under 5 if that zero is sharp. The strongest peak of energy loss can lie far higher. Over 8 eV ε₁ often grazes zero, so the plasmon can be many eV wide, and another zero could have counted. Its energy hasn't been tested against measurement."], "caution": "The crystal's structure or ground state is in some doubt; see the notes after the results.", "structure": {"cell": {"a": 4.538, "c": 18.973}, "sites": [["Sr", "2a", 0, 0, 0], ["Sr", "2b", 0, 0, 0.25], ["In", "4f", "1/3", "2/3", 0.1461], ["Ge", "4f", "1/3", "2/3", 0.6054]], "relaxed_in": "r²SCAN", "starting_structure": "a calculated one from the Alexandria database"}, "values": {"unscreened_plasma_energy_of_free_electrons_eV": 2.1, "least_unscreened_plasma_energy_over_polarisations_eV": 1.73, "polarisation_of_plasmon_and_onset": "along c", "lowest_plasmon_eV": 11.95, "interband_onset_eV": null, "reflectance_percent": {"450 nm": 47, "550 nm": 48, "633 nm": 50, "650 nm": 50}, "permittivity_at_633_nm": {"ε1": 9.7, "ε2": 16}, "dip_in_reflectance": {"wavelength_nm": 430, "reflectance_percent": 45}, "interband_ε2": {"0.5 eV": 3.1, "0.75 eV": 7.9, "1 eV": 25, "1.25 eV": 18, "1.5 eV": 18, "2 eV": 16, "3 eV": 16, "5 eV": 5.6}, "colour_CIELAB": {"L*": 75, "a*": 0, "b*": 2, "C*": 2}, "sunlight_absorbed_by_an_opaque_piece_percent": 50, "daylight_through_a_10_nm_film_percent": 22, "width_of_hyperbolic_range_eV": 0.0, "absorption_of_a_small_sphere_in_water_um2_per_um3": {"400 to 700 nm": 15, "700 to 1350 nm": 4.0}, "mean_interband_ε2_from_800_to_2500_nm": 16}, "ground_state": {"method": "r²SCAN", "program": "dft", "energy_above_hull_meV_per_atom": 15, "magnetic_order": "none"}, "notes_on_the_results": {"notes": ["The free electrons' plasma energy is 2.10 eV (1.7 across c and 2.7 along c). The plasmon is given for light polarised along c, where the crystal conducts best. That polarisation's ε₁ first rises through zero at 0.46 eV, but with an ε₂ of 8.2 that is too damped to count as a plasmon. The lowest zero that is sharp, or has little loss, is the plasmon at 11.95 eV.", "Up to 8 eV, the mean ε₂ of the transitions between bands has local peaks of 25 at 1.0 eV and 24 at 2.4 eV. For light polarised along c, the ε₂ of the transitions between bands is already over 1 at 0.3 eV, the lowest energy that is looked at, so no onset is given. A clear window, in which it stays under 1 just above the plasmon, is looked for only where the plasmon lies under 5 eV.", "At 633 nm, by axis, ε is 17 + 19i across c and −4.0 + 8.9i along c. Depending on the polarisation, it reflects 49% across c and 52% along c, a contrast of 4 points by the unrounded values.", "The absorption of a small sphere of it in water has no strong, clear peak between 0.5 and 5 eV, but rises to 80 μm² per μm³ by 5 eV. The sphere's plasmon needs ε₁ near −3.5 and a small ε₂.", "From 2.60 eV to 4.32 eV, ε₁ is negative for one polarisation and positive for another, and that is the widest of several such stretches. But to count as hyperbolic it has to be larger in size than ε₂ in both, and no such range is 0.05 eV wide. Within that stretch it comes nearest at 3.46 eV, where ε is −6.1 + 16i across c and 3.5 + 9.1i along c.", "The remaining notes are on the crystal's structure and ground state.", "Learned potentials relaxed some other structures of this formula and put them higher, and DFT didn't calculate them, so one may still be lower."]}, "run_times": {"this_property": ["r²SCAN single point with independent-particle optics (12 atoms, 300 k-points, 187 bands, k·p interpolation between the k-points): 95 s on 4 vCPUs (AMD EPYC)."]}}